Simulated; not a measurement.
{"formula": "SrSe", "space_group": "Fm-3m", "property": "the electronic and static permittivities, Born charges and optical vibrations at Γ", "method": {"name": "the dielectric response, starting from the crystal as relaxed in r²SCAN+D3", "program": "our DFT code", "run_in": "r²SCAN+D3", "as_run": ["Our DFT code calculated the response to a field and the vibrations at Γ by perturbation theory in r²SCAN+D3, for the relaxed crystal. The k-mesh may be coarse for the vibrations. It wasn't refined further, since a small error in their forces would change the static permittivity by under 4%."], "by_quantity": ["birefringence: r²SCAN+D3, of the electrons alone, at long wavelengths; in size", "refractive index: r²SCAN+D3, of the electrons alone, at long wavelengths"], "in_general": "Perturbation theory gives the electronic permittivity and, except in most magnets, the Born charges. Where it can't take the ground state's functional, another stands in. Harmonic vibrations give the ions' part. Against measurements, r²SCAN's electronic permittivity was typically 5% off (HSE06's 2%), at worst 31% high or 66% low, and the top frequency 3%. Across 120 crystals, r²SCAN's static permittivity was typically 4% off below 20, and 21% above. Our DFT code gives the electrons' response and force constants. A repeat uses VASP. Our own scripts take slopes where runs give only forces or Berry phases, impose symmetry and sum rules, find the modes, and apply Gonze and Lee's formulas."}, "caution": "Some of these results are doubtful; see the notes after them.", "values": {"electronic_permittivity": 4.72, "static_permittivity": 10.2, "refractive_index": 2.173, "birefringence": 0, "lowest_optical_vibration_at_Γ_in_cm⁻¹": 140, "highest_vibration_at_Γ_without_the_longitudinal_shift_in_cm⁻¹": 140, "highest_vibration_at_Γ_with_the_longitudinal_shift_in_cm⁻¹": 206}, "structure": {"cell": {"a": 6.237}, "sites": [["Sr", "4a", 0, 0, 0], ["Se", "4b", 0.5, 0.5, 0.5]], "relaxed_in": "r²SCAN+D3", "starting_structure": "a measured one from the Crystallography Open Database"}, "notes_on_the_results": {"notes": ["Our DFT code calculated the response to a field and the vibrations at Γ by perturbation theory in r²SCAN+D3, for the relaxed crystal. The k-mesh may be coarse for the vibrations. It wasn't refined further, since a small error in their forces would change the static permittivity by under 4%.", "Electronic permittivity ε∞, with the ions held: 4.72. Well below the gap and above the vibrations, the mean gives a refractive index of 2.173.", "Born charges in e, as means over directions: Sr +2.35, Se −2.35.", "Static permittivity, with the ions free and the cell held: 10.2. The ions' part comes from the vibration at 140 cm⁻¹, whose kinetic energy is 53% Se and 47% Sr.", "Optical vibrations at Γ, without the longitudinal shift, in cm⁻¹: 140* (×3). Those marked * are infrared-active. With the field that a long polar wave brings, the highest frequency in any direction is 206 cm⁻¹."]}, "run_times": {"this_calculation": ["Our DFT code, r²SCAN+D3 DFPT Γ-point phonons, permittivity and Born charges with their ground state (2 atoms, 5×5×5 k-mesh, 6×6×6 k-mesh for the field's response in a reduced basis): 22 s on 4 vCPUs (Intel Xeon)."]}}